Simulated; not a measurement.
{"formula": "Lu11Y5O24", "space_group": "C2", "property": "electric field gradients and quadrupole couplings", "method": {"name": "r²SCAN", "program": "dft", "known_error": "In our tests on 74 crystals, 83 quadrupole couplings of various elements lay typically 10% from the measured ones, and within 25% four times in five, though small ones can be far off."}, "notes": ["The gradients are for atoms at rest. Vzz is the tensor's principal value of largest size. A coupling is the size of eQVzz/h, for the isotope's tabulated quadrupole moment Q (Stone, IAEA, INDC(NDS)-0833, 2021). A site's number counts its element's sites in the structure's order.", "Spin–orbit coupling is left out, which can move the gradients at and beside Lu. In our tests it moved some heavy elements' by next to nothing, and Bi's in Bi₂Se₃ by over half.", "The remaining notes are on the crystal's structure and ground state.", "The gap in r²SCAN is typically 20 to 30% too narrow, by our tests."], "caution": "Some of these results are doubtful; see the notes after them.", "structure": {"cell": {"a": 14.745, "b": 10.435, "c": 10.433, "beta": 134.96}, "sites": [["Lu", "2a", 0, 0, 0], ["Lu", "2a", 0, 0.5003, 0], ["Lu", "2b", 0, 0.4363, 0.5], ["Lu", "4c", 0.0318, 0.219, 0.7824], ["Lu", "4c", 0.0324, 0.7177, 0.2821], ["Lu", "4c", 0.2493, 0.4687, 0.0307], ["Lu", "4c", 0.2495, 0.4681, 0.5318], ["Y", "2b", 0, 0.9371, 0.5], ["Y", "4c", 0.2494, 0.2176, 0.2493], ["Y", "4c", 0.2491, 0.7194, 0.2482], ["O", "4c", 0.1065, 0.3486, 0.0071], ["O", "4c", 0.1066, 0.5877, 0.5071], ["O", "4c", 0.1064, 0.8488, 0.2059], ["O", "4c", 0.1088, 0.0901, 0.7104], ["O", "4c", 0.1187, 0.6183, 0.9756], ["O", "4c", 0.1195, 0.1182, 0.2631], ["O", "4c", 0.1196, 0.3175, 0.4768], ["O", "4c", 0.1208, 0.8172, 0.766], ["O", "4c", 0.1502, 0.0747, 0.0201], ["O", "4c", 0.15, 0.3626, 0.7804], ["O", "4c", 0.151, 0.5749, 0.2811], ["O", "4c", 0.1527, 0.8593, 0.5208]], "relaxed_in": "r²SCAN", "starting_structure": "a guess, made by putting other elements into another crystal's structure, and relaxing or resizing it with learned potentials"}, "values": {"sites": {"Lu1": {"Vzz_1e21_V_per_m2": -12.8, "asymmetry": 0.17, "isotope": "175Lu", "quadrupole_coupling_size_MHz": 1076, "highest_NQR_line_MHz": 230}, "Lu2": {"Vzz_1e21_V_per_m2": -13.8, "asymmetry": 0.32, "isotope": "175Lu", "quadrupole_coupling_size_MHz": 1165, "highest_NQR_line_MHz": 247}, "Lu3": {"Vzz_1e21_V_per_m2": -12.6, "asymmetry": 0.19, "isotope": "175Lu", "quadrupole_coupling_size_MHz": 1067, "highest_NQR_line_MHz": 228}, "Lu4": {"Vzz_1e21_V_per_m2": -12.3, "asymmetry": 0.18, "isotope": "175Lu", "quadrupole_coupling_size_MHz": 1035, "highest_NQR_line_MHz": 221}, "Lu5": {"Vzz_1e21_V_per_m2": -12.5, "asymmetry": 0.3, "isotope": "175Lu", "quadrupole_coupling_size_MHz": 1052, "highest_NQR_line_MHz": 223}, "Lu6": {"Vzz_1e21_V_per_m2": -13.4, "asymmetry": 0.25, "isotope": "175Lu", "quadrupole_coupling_size_MHz": 1129, "highest_NQR_line_MHz": 240}, "Lu7": {"Vzz_1e21_V_per_m2": -13.3, "asymmetry": 0.21, "isotope": "175Lu", "quadrupole_coupling_size_MHz": 1119, "highest_NQR_line_MHz": 239}, "Y1": {"Vzz_1e21_V_per_m2": -6.39, "asymmetry": 0.31}, "Y2": {"Vzz_1e21_V_per_m2": 12.2, "asymmetry": 0.05}, "Y3": {"Vzz_1e21_V_per_m2": 12.6, "asymmetry": 0.06}, "O1": {"Vzz_1e21_V_per_m2": 1.32, "asymmetry": 0.83, "Vzz_axis": "at 72° to its shortest bond (to Lu)", "isotope": "17O", "quadrupole_coupling_size_MHz": 0.819, "highest_NQR_line_MHz": 0.223}, "O2": {"Vzz_1e21_V_per_m2": 1.35, "asymmetry": 0.81, "Vzz_axis": "at 72° to its shortest bond (to Lu)", "isotope": "17O", "quadrupole_coupling_size_MHz": 0.835, "highest_NQR_line_MHz": 0.228}, "O3": {"Vzz_1e21_V_per_m2": 1.35, "asymmetry": 0.88, "Vzz_axis": "at 70° to its shortest bond (to Lu)", "isotope": "17O", "quadrupole_coupling_size_MHz": 0.836, "highest_NQR_line_MHz": 0.226}, "O4": {"Vzz_1e21_V_per_m2": 1.46, "asymmetry": 0.78, "Vzz_axis": "at 22° to its shortest bond (to Lu)", "isotope": "17O", "quadrupole_coupling_size_MHz": 0.903, "highest_NQR_line_MHz": 0.248}, "O5": {"Vzz_1e21_V_per_m2": 1.41, "asymmetry": 0.83, "Vzz_axis": "at 72° to its shortest bond (to Lu)", "isotope": "17O", "quadrupole_coupling_size_MHz": 0.872, "highest_NQR_line_MHz": 0.237}, "O6": {"Vzz_1e21_V_per_m2": 1.38, "asymmetry": 0.87, "Vzz_axis": "at 71° to its shortest bond (to Lu)", "isotope": "17O", "quadrupole_coupling_size_MHz": 0.856, "highest_NQR_line_MHz": 0.231}, "O7": {"Vzz_1e21_V_per_m2": 1.35, "asymmetry": 0.84, "Vzz_axis": "at 70° to its shortest bond (to Lu)", "isotope": "17O", "quadrupole_coupling_size_MHz": 0.836, "highest_NQR_line_MHz": 0.227}, "O8": {"Vzz_1e21_V_per_m2": 1.47, "asymmetry": 0.83, "Vzz_axis": "at 68° to its shortest bond (to Lu)", "isotope": "17O", "quadrupole_coupling_size_MHz": 0.909, "highest_NQR_line_MHz": 0.247}, "O9": {"Vzz_1e21_V_per_m2": -1.31, "asymmetry": 0.96, "Vzz_axis": "at 56° to its shortest bond (to Lu)", "isotope": "17O", "quadrupole_coupling_size_MHz": 0.808, "highest_NQR_line_MHz": 0.215}, "O10": {"Vzz_1e21_V_per_m2": 1.3, "asymmetry": 0.83, "Vzz_axis": "at 71° to its shortest bond (to Lu)", "isotope": "17O", "quadrupole_coupling_size_MHz": 0.803, "highest_NQR_line_MHz": 0.218}, "O11": {"Vzz_1e21_V_per_m2": 1.33, "asymmetry": 0.85, "Vzz_axis": "at 70° to its shortest bond (to Lu)", "isotope": "17O", "quadrupole_coupling_size_MHz": 0.824, "highest_NQR_line_MHz": 0.223}, "O12": {"Vzz_1e21_V_per_m2": -1.09, "asymmetry": 0.86, "Vzz_axis": "at 53° to its shortest bond (to Lu)", "isotope": "17O", "quadrupole_coupling_size_MHz": 0.674, "highest_NQR_line_MHz": 0.182}}}, "ground_state": {"method": "r²SCAN", "program": "dft", "energy_above_hull_meV_per_atom": 2, "magnetic_order": "none"}, "notes_on_the_results": {"notes": ["By Löwdin's projections, O4's p orbital along the axis of Vzz holds 1.66 electrons, and the two across it 1.68 each on average; O5's p orbital along the axis of Vzz holds 1.66 electrons, and the two across it 1.68 each on average; O8's p orbital along the axis of Vzz holds 1.66 electrons, and the two across it 1.68 each on average. These counts move charge from anions to cations, so they compare only between sites with like neighbours, and to about 0.03 electron. In our tests an imbalance of under 0.2 electron followed the gradient poorly.", "Where the asymmetry is near 1, Vzz's sign and axis say little."]}, "run_times": {"this_property": ["r²SCAN single point with electric field gradients (40 atoms, 4×4×4 k-mesh): 40 s on 16 vCPUs (AMD EPYC).", "r²SCAN single point (40 atoms, 4×4×4 k-mesh): 62 s on 16 vCPUs (AMD EPYC).", "Together these used 27 vCPU-minutes."]}}